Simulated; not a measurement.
{"formula": "C20H13Br2P", "space_group": "P-1", "property": "orbital make-up of the electronic states", "method": {"name": "r²SCAN+rVV10, with Löwdin's projections of the states", "program": "our DFT code", "known_error": "In our tests on 61 crystals, our DFT code and VASP agreed within 0.05 eV on a centre and 1 point on a share nine times in ten, but another choice of orbitals often changes a share by 10 to 60% of itself, and typically moves a centre by 0.1 eV, or by 0.3 for an early metal's d and 0.7 for a metal's p."}, "notes": ["Our DFT code projects the states on free atoms' orbitals, made orthogonal by Löwdin's method, and our own script averages over energy, so counts and shares are approximate.", "A shell's centre is the mean energy of the middle 80% of its filled states, over all its element's atoms, and its marks are the means around their 10% and 90% points. Its count includes its share of the bonds, so a formally empty shell has one too.", "Energies are from the valence-band top, and states are counted down to −12 eV, or −17 for C 2p, P 3p and Br 4p. A shell may have gaps between its marks, so its centre is a mean and needn't be a level. Weight in a distant band can pull a mark far out, and the centre too.", "The shares of the highest filled and the lowest empty state are means over any states that are degenerate with them. Those within 0.3 eV can differ, since a flatter band nearby can outweigh that state.", "The rest of the states lies in shells that aren't named, such as most elements' outer s, or in no orbital, as between the atoms.", "These states are calculated without spin–orbit coupling, which would split Br 4p.", "The remaining notes are on the crystal's structure and ground state.", "In a crystal of molecules, the gap in r²SCAN+rVV10 was typically 35 to 45% narrower than by G₀W₀ in our tests."], "structure": {"cell": {"a": 9.413, "b": 9.997, "c": 10.386, "alpha": 100.32, "beta": 108.76, "gamma": 110.04}, "sites": [["C", "2i", 0.0197, 0.0139, 0.2464], ["C", "2i", 0.017, 0.8798, 0.2685], ["C", "2i", 0.0906, 0.1989, 0.6751], ["C", "2i", 0.086, 0.9317, 0.7204], ["C", "2i", 0.0902, 0.4383, 0.1534], ["C", "2i", 0.0965, 0.6775, 0.2781], ["C", "2i", 0.1172, 0.8043, 0.243], ["C", "2i", 0.1635, 0.3413, 0.1353], ["C", "2i", 0.1793, 0.5793, 0.2612], ["C", "2i", 0.1939, 0.1422, 0.6404], ["C", "2i", 0.1924, 0.0093, 0.6644], ["C", "2i", 0.2276, 0.5247, 0.7714], ["C", "2i", 0.2702, 0.6559, 0.7347], ["C", "2i", 0.3161, 0.5286, 0.9102], ["C", "2i", 0.328, 0.3828, 0.2251], ["C", "2i", 0.3443, 0.6175, 0.3509], ["C", "2i", 0.3995, 0.7899, 0.8362], ["C", "2i", 0.4191, 0.5216, 0.3335], ["C", "2i", 0.4454, 0.6623, 0.0105], ["C", "2i", 0.4877, 0.7933, 0.9735], ["H", "2i", 0.0379, 0.5938, 0.9171], ["H", "2i", 0.1053, 0.0757, 0.2061], ["H", "2i", 0.0836, 0.8268, 0.7365], ["H", "2i", 0.0919, 0.2335, 0.0501], ["H", "2i", 0.2017, 0.6534, 0.6272], ["H", "2i", 0.2733, 0.1988, 0.5925], ["H", "2i", 0.2723, 0.9646, 0.6357], ["H", "2i", 0.2828, 0.4273, 0.9398], ["H", "2i", 0.3865, 0.3081, 0.2121], ["H", "2i", 0.4318, 0.8911, 0.8064], ["H", "2i", 0.4099, 0.1029, 0.948], ["H", "2i", 0.4532, 0.4459, 0.595], ["H", "2i", 0.5129, 0.6647, 0.1181], ["P", "2i", 0.049, 0.3546, 0.6367], ["Br", "2i", 0.2678, 0.8841, 0.1618], ["Br", "2i", 0.4723, 0.8041, 0.504]], "relaxed_in": "r²SCAN+rVV10", "starting_structure": "a measured one from the Crystallography Open Database"}, "values": {"filled_shells": {"C 2p": {"electrons_per_atom": 3.1, "centre_eV": null, "lower_mark_eV": null, "upper_mark_eV": -1.1}, "H 1s": {"electrons_per_atom": 0.7, "centre_eV": -5.79, "lower_mark_eV": -9.8, "upper_mark_eV": -3.1}, "P 3p": {"electrons_per_atom": 2.9, "centre_eV": null, "lower_mark_eV": null, "upper_mark_eV": -0.3}, "Br 4p": {"electrons_per_atom": 5.1, "centre_eV": -2.61, "lower_mark_eV": -5.9, "upper_mark_eV": -1.1}}, "shares_within_0.3_eV_of_the_valence_band_top_percent": {"C 2p": 66, "P 3p": 19, "Br 4p": 9, "H 1s": 1, "the rest": 6}, "shares_within_0.3_eV_of_the_conduction_band_bottom_percent": {"C 2p": 83, "P 3p": 4, "Br 4p": 2, "H 1s": 1, "the rest": 11}, "shares_of_the_highest_filled_state_percent": {"C 2p": 69, "P 3p": 16, "Br 4p": 8, "H 1s": 1, "the rest": 6}, "shares_of_the_lowest_empty_state_percent": {"C 2p": 80, "P 3p": 5, "H 1s": 1, "Br 4p": 1, "the rest": 12}}, "ground_state": {"method": "r²SCAN+rVV10", "program": "our DFT code", "energy_above_hull_meV_per_atom": 219, "magnetic_order": "none"}, "notes_on_the_results": {"notes": ["Part of C 2p lies far down, among the s bands, which pull its lower mark down to −11.6 eV, and can pull its centre too, which comes out at −5.20 eV, so neither is given as a value.", "Part of P 3p lies far down, among the s bands, which pull its lower mark down to −9.2 eV, and can pull its centre too, which comes out at −3.10 eV, so neither is given as a value."]}, "run_times": {"this_property": ["Our DFT code, r²SCAN+rVV10 single point with density of states (72 atoms, 3×3×3 k-mesh, 294-point k-mesh for the density of states): 6.9 min on 16 vCPUs (Intel Xeon)."]}}